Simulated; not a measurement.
{"reaction": "SiH3(NEt2) + HF → SiH3F + HNEt2", "what": "Exchange of NEt2 in (diethylamino)silane with HF, in the gas", "ligands": {"NEt2": "diethylamido"}, "about": "Each species is calculated as one uncharged molecule in vacuum, in its lowest form found, whatever its form in a real solid, liquid or vapour. Molecules are chosen to fill series, and some have never been made.", "series": ["Exchange of X in SiH3X with HF, in the gas", "Exchange of NEt2 in Si(NEt2)Z3 with HF, in the gas", "Exchange of NEt2 in SiH3(NEt2) with a co-reactant, in the gas"], "method": {"program": "The DFT code, in Gaussian basis sets, with all electrons and scalar relativity (X2C).", "structures": "Shapes, conformers and spins were searched with the learned potential OrbMol-v2. The lowest few of each spin were then relaxed in PBE0-D3(BJ), which also gave the harmonic vibrations. That used x2c-TZVPPall on C and H, and the energies' basis on other atoms.", "energies": "Single points on those structures, each with a search for lower electronic states, in x2c-TZVPPall (quadruple zeta from K on) with added diffuse functions, and with no counterpoise correction. Open shells are unrestricted, and so is a singlet where that lowers it. Each species has the spin that is lowest in ωB97M-V, which is the main method. ωB97M(2) is a double hybrid.", "CCSD(T)": "On restricted Hartree–Fock orbitals, in x2c-TZVPPall, plus MP2's change on going to x2c-QZVPPall with added diffuse functions. Hf to Hg instead have cc-pwCVTZ-PP and cc-pwCVQZ-PP, with core potentials. The valence is correlated, with any shells just under it, and the rest is frozen. It isn't extrapolated to a complete basis.", "thermal_terms": "An ideal gas at 1 bar, of rigid rotors with PBE0-D3(BJ)'s unscaled harmonic vibrations. The entropy of modes under about 100 cm⁻¹ is damped by Grimme's formula. Only one conformer counts, so entropies and free energies of floppy molecules are rough. All the methods share these terms, and the spin–orbit shift.", "charges_and_bond_orders": "Intrinsic charges and spin populations come from the DFT code's own form of intrinsic atomic orbitals, and bond orders are Wiberg–Mayer indices in similar orbitals.", "spin_orbit_coupling": "Only degenerate radicals' first-order lowering is counted, from their PBE0 orbitals, or for a free atom from the DFT code's built-in PBE atom."}, "check_against_measurements": "This reaction counts as unchecked, as the check had too few cases like it. On 30 measured exchange enthalpies (nearly all the mean, per ligand, of replacing all of a centre's halides, methyls or hydrides with HF or water), ωB97M-V is off by a mean of 5 kJ/mol (11%), and passes the marks that were set beforehand.", "check_of_the_search": "Of 139 random reactions that were searched again, with 2.5 times the effort and other random starts, 0 of 263 species and 2 of 32 saddles came out over 4 kJ/mol lower. The largest fall in a barrier was 41 kJ/mol (13%). The reaction enthalpies moved by a mean of 0.1 kJ/mol (0.04%). That leaves out 1 whose repeat hadn't ended.", "products_less_reactants": {"enthalpy_at_298_K_kJ_per_mol": {"ωB97M-V": -83.2, "PBE0-D3(BJ)": -77.1, "r²SCAN-D4": -87.3, "ωB97M(2)": -83.0, "CCSD(T)": -82.9}, "agreement": "The 5 values agree on its sign. They span 10 kJ/mol, or 12% of ωB97M-V's.", "its_parts_kJ_per_mol": {"ωB97M-V electronic energy": -87.3, "spin–orbit shift": 0.0, "PBE0-D3(BJ) zero-point energy": 7.8, "heating to 298 K": -3.8}, "PBE0-D3(BJ)_entropy_at_298_K_J_per_mol_K": 9, "ωB97M-V_Gibbs_energy_at_1_bar_kJ_per_mol": {"298 K": -86, "500 K": -89, "700 K": -91}, "D3(BJ)_dispersion's_part_of_PBE0's_value_kJ_per_mol": 10.8}, "barrier": {"path": "One step, in the reactant's spin, in which one molecule of the co-reactant binds to the centre, and passes a hydrogen to the leaving ligand's donor atom. No other mechanism was searched, and one may be faster. Any complex of the two reactants isn't calculated here. Where a Lewis acid meets a base such as NH3 or H2O, the barrier from their complex can be higher by 100 kJ/mol or more.", "search": "It's the lowest found in 32 tries with the learned potential OrbMol-v2, refined in PBE0-D3(BJ). Only the potential's own saddle, which lies close by, was followed downhill to both sides.", "check_against_measurements": "This kind of step is unchecked, as the check had no such case. A check on 9 measured activation energies (of β-hydride elimination from alkyls of B, Al and Ga, and of the decay of SiH4, Si2H6 and GeH4) missed its marks, as only 5 gave a saddle in PBE0. With ωB97M-V added for such saddles, 9 of the same cases give one, and ωB97M-V is off by a mean of 10 kJ/mol (6.3%), and most on Si2H6, whose saddle lies under its products. Its changes between like molecules are 83% off, and too few are clear for a verdict.", "from_the_separate_reactants_to_the_saddle_without_tunnelling": {"enthalpy_at_298_K_kJ_per_mol": {"ωB97M-V": 3.6, "PBE0-D3(BJ)": 1.1, "r²SCAN-D4": -6.0, "ωB97M(2)": 6.6, "CCSD(T)": 12.2}, "agreement": "The 5 values disagree on its sign. They span 18 kJ/mol.", "its_parts_kJ_per_mol": {"ωB97M-V electronic energy": 3.0, "spin–orbit shift": 0.0, "PBE0-D3(BJ) zero-point energy": 7.4, "heating to 298 K": -6.8}, "PBE0-D3(BJ)_entropy_at_298_K_J_per_mol_K": -160, "ωB97M-V_Gibbs_energy_at_1_bar_kJ_per_mol": {"298 K": 51, "500 K": 84, "700 K": 116}, "D3(BJ)_dispersion's_part_of_PBE0's_value_kJ_per_mol": -7.3}, "saddle_in_PBE0-D3(BJ)": {"imaginary_wavenumber_cm⁻¹": 455, "breaking": [{"bond": "F–H", "length_Å": 1.269, "order": 0.28}, {"bond": "Si–N", "length_Å": 1.841, "order": 0.68}], "forming": [{"bond": "N–H", "length_Å": 1.16, "order": 0.55}, {"bond": "Si–F", "length_Å": 2.268, "order": 0.14}], "moving_hydrogen's_intrinsic_charge_e": 0.37, "centre's_intrinsic_charge_e": 0.8, "atoms_Å": "Si 0.000 0.000 0.000; H 1.177 -0.052 -0.885; H -1.326 -0.419 -0.485; H -0.173 1.458 0.324; C 1.848 1.030 2.743; C 1.703 -0.377 2.203; N 0.367 -0.694 1.665; C -0.751 -0.573 2.614; C -0.585 -1.436 3.846; H 1.201 1.204 3.604; H 1.613 1.777 1.985; H 2.877 1.190 3.069; H 2.411 -0.549 1.390; H 1.939 -1.109 2.978; H -0.884 0.477 2.889; H -1.650 -0.875 2.072; H -1.492 -1.388 4.450; H -0.416 -2.479 3.571; H 0.244 -1.106 4.473; F 0.295 -2.248 -0.038; H 0.383 -1.711 1.107"}}, "rates": {"method": "Transition-state theory for this one path, with no tunnelling or recrossing, for a free precursor molecule in 100 Pa of the co-reactant. It's capped where the step or its reverse would outrun the collisions of hard spheres 5 Å across. Where the two bind by over about 90 kJ/mol, most of the precursor can be held as their complex, and reacts more slowly than this. It's the forward rate alone, in the high-pressure limit, so a small molecule at a reactor's pressure can be far slower, and a surface far faster. The rates aren't checked against measurements, and an error of 10 kJ/mol changes one 8-fold at 300 °C. The methods share their entropies, whose error can be tenfold too, and isn't in the spread.", "200 °C": {"log10_of_the_rate_per_s": {"ωB97M-V": 1.2, "PBE0-D3(BJ)": 1.5, "r²SCAN-D4": 2.3, "ωB97M(2)": 0.9, "CCSD(T)": 0.3}, "spread_across_methods_in_powers_of_ten": 2.0, "in_ωB97M-V": {"set_by": "the saddle", "ΔH_kJ_per_mol": 2, "log10_of_the_prefactor_of_exp(−ΔH/RT)_per_s": 1.4}}, "300 °C": {"log10_of_the_rate_per_s": {"ωB97M-V": 1.4, "PBE0-D3(BJ)": 1.6, "r²SCAN-D4": 2.2, "ωB97M(2)": 1.1, "CCSD(T)": 0.6}, "spread_across_methods_in_powers_of_ten": 1.7, "in_ωB97M-V": {"set_by": "the saddle", "ΔH_kJ_per_mol": 2, "log10_of_the_prefactor_of_exp(−ΔH/RT)_per_s": 1.5}}, "400 °C": {"log10_of_the_rate_per_s": {"ωB97M-V": 1.5, "PBE0-D3(BJ)": 1.7, "r²SCAN-D4": 2.2, "ωB97M(2)": 1.2, "CCSD(T)": 0.8}, "spread_across_methods_in_powers_of_ten": 1.4, "in_ωB97M-V": {"set_by": "the saddle", "ΔH_kJ_per_mol": 1, "log10_of_the_prefactor_of_exp(−ΔH/RT)_per_s": 1.6}}}, "species": [{"species": "SiH3(NEt2)", "name": "(diethylamino)silane", "formula": "C4H13NSi", "spin": "singlet", "starts_relaxed": {"by the learned potential": 32, "by DFT, until clearly higher": 3}, "in_PBE0-D3(BJ)": {"bonds_to_the_centre": [{"ligand": "H", "count": 2, "distances_Å": {"Si–H": 1.486}, "bond_order": 0.94, "relaxed_force_constant_N_per_m": 279, "ligand's_intrinsic_charge_e": -0.14}, {"ligand": "H", "count": 1, "distances_Å": {"Si–H": 1.497}, "bond_order": 0.89, "relaxed_force_constant_N_per_m": 264, "ligand's_intrinsic_charge_e": -0.17}, {"ligand": "NEt2", "count": 1, "distances_Å": {"Si–N": 1.716}, "bond_order": 0.9, "relaxed_force_constant_N_per_m": 422, "ligand's_intrinsic_charge_e": -0.33}], "angles_degrees": {"H–Si–H": [107, 111], "H–Si–N": [108, 116]}, "centre's_charge_e": {"intrinsic": 0.78, "Bader": 2.83}, "dipole_moment_D": 1.19, "highest_filled_level_eV": -6.34, "orbital_gap_eV": 6.12, "zero_point_energy_kJ_per_mol": 431.2, "entropy_at_298_K_J_per_mol_K": 389, "strongest_harmonic_infrared_bands_[cm⁻¹,km/mol]": [[972, 349], [1232, 136], [2149, 175], [2213, 217], [3125, 86]], "atoms_Å": "Si 0.000 0.000 0.000; H 1.128 -0.502 -0.828; H -1.266 -0.701 -0.338; H -0.195 1.442 -0.351; C 2.005 1.199 2.777; C 1.722 -0.152 2.136; N 0.367 -0.321 1.645; C -0.693 -0.312 2.636; C -0.598 -1.451 3.636; H 1.388 1.362 3.662; H 1.808 2.013 2.076; H 3.050 1.262 3.088; H 2.402 -0.301 1.293; H 1.956 -0.949 2.850; H -0.728 0.644 3.178; H -1.646 -0.389 2.105; H -1.461 -1.437 4.306; H -0.575 -2.414 3.122; H 0.296 -1.376 4.257"}}, {"species": "HF", "name": "hydrogen fluoride", "formula": "HF", "smiles": "F", "spin": "singlet"}, {"species": "SiH3F", "name": "fluorosilane", "formula": "H3FSi", "spin": "singlet", "starts_relaxed": {"by the learned potential": 16, "by DFT, until clearly higher": 3}, "in_PBE0-D3(BJ)": {"bonds_to_the_centre": [{"ligand": "H", "count": 3, "distances_Å": {"Si–H": 1.481}, "bond_order": 0.93, "relaxed_force_constant_N_per_m": 290, "ligand's_intrinsic_charge_e": -0.15}, {"ligand": "F", "count": 1, "distances_Å": {"Si–F": 1.601}, "bond_order": 0.66, "relaxed_force_constant_N_per_m": 518, "ligand's_intrinsic_charge_e": -0.57}], "angles_degrees": {"F–Si–H": [108], "H–Si–H": [111]}, "centre's_charge_e": {"intrinsic": 1.01, "Bader": 2.88}, "dipole_moment_D": 1.3, "highest_filled_level_eV": -9.79, "orbital_gap_eV": 9.32, "zero_point_energy_kJ_per_mol": 71.4, "entropy_at_298_K_J_per_mol_K": 239, "strongest_harmonic_infrared_bands_[cm⁻¹,km/mol]": [[717, 103], [871, 65], [954, 155], [979, 183], [2250, 287]], "atoms_Å": "Si 0.000 0.000 0.000; H 0.004 1.118 -0.970; H -0.949 0.270 1.104; H 1.362 -0.237 0.529; F -0.480 -1.324 -0.762"}}, {"species": "HNEt2", "name": "diethylamine", "formula": "C4H11N", "smiles": "CCNCC", "spin": "singlet"}], "run_times": ["search over shapes, conformers and spins, with the learned potential OrbMol-v2, 4 runs (2 to 19 atoms): 10 to 100 s each on 4 vCPUs (AMD EPYC, Intel Xeon).", "PBE0-D3(BJ) relaxations and vibrations, in the DFT code (19 atoms): 48 s on 8 vCPUs (AMD EPYC).", "single points in four functionals, with PBE0's charges and bond orders, in the DFT code, 2 runs (19 to 21 atoms): 47 to 90 s each on 8 vCPUs (AMD EPYC).", "PBE0-D3(BJ) relaxations and vibrations, in the DFT code, 3 runs (2 to 16 atoms): 4 to 40 s each on 4 vCPUs (AMD EPYC).", "single points in four functionals, with PBE0's charges and bond orders, in the DFT code, 3 runs (2 to 16 atoms): 9 to 66 s each on 4 vCPUs (AMD EPYC).", "CCSD(T) in a triple-zeta basis, and MP2 in a quadruple-zeta one, in the DFT code, 3 runs (16 to 21 atoms): 30 to 348 s each on 16 vCPUs (AMD EPYC).", "CCSD(T) in a triple-zeta basis, and MP2 in a quadruple-zeta one, in the DFT code, 2 runs (2 to 5 atoms): 3 to 4 s each on 4 vCPUs (AMD EPYC).", "search for the saddle point, with the learned potential OrbMol-v2 (21 atoms): 464 s on 4 vCPUs (AMD EPYC).", "PBE0-D3(BJ) saddle search and vibrations, in the DFT code (21 atoms): 81 s on 8 vCPUs (AMD EPYC)."]}